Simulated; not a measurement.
{"formula": "Mg2Zr2C", "space_group": "R-3m", "property": "relaxed structure and formation energy", "method": {"name": "r²SCAN", "program": "dft", "known_error": "On alloys and other crystals with few anions or none in our tests, it missed measured formation enthalpies by 0.05 eV per atom and volumes by 1.5% on average. Its competing phases and elements may have used one too. Put on one zero, their energies agreed within 0.13 meV per atom in nine of ten, but about one magnetic run in fifty ended in another state."}, "notes": ["A learned potential took the relaxation's first steps, and DFT finished it. No distortion of lower symmetry was looked for, except any that an order of spins or orbitals brings, so the crystal may be unstable against one.", "The hull is built from a list of measured and predicted phases of these elements, in the same method. Most of those were relaxed by a learned potential and then loosely by DFT, which in a few left the potential's cell as it was.", "In our tests the cohesive energies of 22 transition metals missed by 0.4 eV per atom on average, and a compound carries its elements' errors in proportion.", "The states at the Fermi level are averaged over about 0.1 eV.", "The formation energy is relative to hcp Mg, ω-Zr (lower in r²SCAN than its usual form) and graphite.", "Our list of phases has no other structure of this formula, so none was compared."], "structure": {"cell": {"a": 3.318, "c": 31.285}, "sites": [["Mg", "6c", 0, 0, 0.2082], ["Zr", "6c", 0, 0, 0.3733], ["C", "3a", 0, 0, 0]], "relaxed_in": "r²SCAN", "before_relaxation": {"source": "a guess, made by putting other elements into another crystal's structure, and relaxing or resizing it with learned potentials", "space_group": "R-3m", "cell": {"a": 3.344, "c": 31.058}, "sites": [["Mg", "6c", 0, 0, 0.2087], ["Zr", "6c", 0, 0, 0.3735], ["C", "3a", 0, 0, 0]]}}, "values": {"formation_energy_eV_per_atom": -0.446, "energy_above_hull_meV_per_atom": 2, "cohesive_energy_eV_per_atom": 4.93, "band_gap_eV": 0.0, "states_at_fermi_level_per_eV_per_atom": 0.41, "unenhanced_sommerfeld_coefficient_mJ_per_K2_per_mol_of_atoms": 0.97, "density_g_per_cm3": 4.06, "volume_Å3_per_atom": 19.89, "magnetic_order": "none", "dimensions_of_bonding": 3, "is_polar": false, "nearest_neighbours_Å": {"Zr–C": 2.29, "Mg–Mg": 3.23}, "neighbours": {"Mg": "9 Mg (3 at 3.23 and 6 at 3.32 Å) and 3 Zr at 3.28 Å [cuboctahedron]", "Zr": "3 C at 2.29 Å, 9 Zr (3 at 3.15 and 6 at 3.32 Å) and 3 Mg at 3.28 Å", "C": "6 Zr at 2.29 Å [CZr₆ octahedron]"}, "lowest_mixture_of_other_formulas": [{"formula": "MgZr2C", "space_group": "R-3m", "share_of_atoms": 0.8, "formation_energy_eV_per_atom": -0.561, "structure_is_from": "Alexandria"}, {"formula": "Mg", "share_of_atoms": 0.2}], "energy_above_that_mixture_meV_per_atom": 2}, "notes_on_the_results": {"notes": ["Through its 3 C, Zr shares edges with 3 Zr, and corners with 9 Zr (Zr–C–Zr 93 to 180°). That count leaves out Mg.", "The relaxed crystal is itself among the listed phases, one built by analogy with a form of Zr₂CBi₂.", "No lower state came from starting with parallel spins."]}, "run_times": {"relaxation_and_ground_state": ["The learned potential PET-MAD, first guess at the structure, which DFT may not use (5 atoms): 12 s on 4 vCPUs (AMD EPYC).", "r²SCAN single point, 5 runs (5 atoms): from 7 s (432 k-points, light settings) to 11 s (432 k-points, spin-polarised, light settings) on 4 vCPUs (AMD EPYC), summing to 45 s.", "r²SCAN relaxation (5 atoms, 432 k-points, 5 steps): 9 s on 4 vCPUs (AMD EPYC).", "r²SCAN single point with band energies (5 atoms, 432 k-points, bands at 208 k-points): 15 s on 4 vCPUs (AMD EPYC).", "Together these used 5.4 vCPU-minutes."]}}